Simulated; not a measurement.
{"formula": "Ba2LaTaO6", "space_group": "P2_1/c", "property": "band gap", "method": {"name": "HSE06, without phonons or spin–orbit coupling, but for the values that name the coupling", "program": "dft"}, "notes": ["HSE06's band edges were sought on its k-mesh, at points where the ground state's bands lie at or near their edges, and where its own levels pointed to a narrower gap. So a place that symmetry doesn't fix is usually taken from those bands, and is only rough.", "The change that spin–orbit coupling makes to the gap is from HSE06 made self-consistent with it.", "Coordinates of k are in the reciprocal axes of the conventional cell."], "values": {"band_gap_eV": 5.11, "gap_type": "indirect", "valence_top_at": "near k = (0.39, 0.34, −0.3)", "conduction_bottom_at": "Γ", "least_direct_gap_eV": 5.2, "least_direct_gap_at": "Γ", "band_gap_with_spin_orbit_eV": 5.08, "least_direct_gap_with_spin_orbit_eV": 5.18}, "structure": {"cell": {"a": 6.165, "b": 6.097, "c": 10.537, "beta": 125.15}, "sites": [["Ba", "4e", 0.2585, 0.0067, 0.752], ["La", "2a", 0, 0, 0], ["Ta", "2d", 0.5, 0, 0.5], ["O", "4e", 0.2029, 0.0045, 0.2737], ["O", "4e", 0.3053, 0.7222, 0.0387], ["O", "4e", 0.3227, 0.2395, 0.5391]], "relaxed_in": "r²SCAN", "starting_structure": "a calculated one from the Materials Project"}, "ground_state": {"method": "r²SCAN", "program": "dft", "energy_above_hull_meV_per_atom": 0, "band_gap_eV": 4.13, "band_gap_with_spin_orbit_eV": 4.11, "magnetic_order": "none"}, "notes_on_the_results": {"on_the_method": {"known_error": "In our tests on 35 oxides of early transition metals to which it gave over 4 eV, HSE06's gap was always wider than the measured one, mostly an edge of absorption, by 1.0 eV on average."}}, "run_times": {"this_property": ["HSE06 single point with band energies, 2 runs (20 atoms): 18 s (12 k-points, bands at 1 k-point) and 33 s (18 k-points, bands at 9 k-points) on 16 vCPUs (AMD EPYC).", "HSE06+SOC single point with band energies (20 atoms, 12 k-points, bands at 1 k-point): 2.0 min on 16 vCPUs (AMD EPYC).", "Together these used 46 vCPU-minutes."]}}